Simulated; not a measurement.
{"formula": "La2Pd3Si3", "space_group": "Pmmn", "property": "orbital make-up of the electronic states", "method": {"name": "r²SCAN, with Löwdin's projections of the states", "program": "our DFT code", "known_error": "In our tests on 61 crystals, our DFT code and VASP agreed within 0.05 eV on a centre and 1 point on a share nine times in ten, but another choice of orbitals often changes a share by 10 to 60% of itself, and typically moves a centre by 0.1 eV, or by 0.3 for an early metal's d and 0.7 for a metal's p."}, "notes": ["Our DFT code projects the states on free atoms' orbitals, made orthogonal by Löwdin's method, and our own script averages over energy, so counts and shares are approximate.", "A shell's centre is the mean energy of the middle 80% of its filled states, over all its element's atoms, and its marks are the means around their 10% and 90% points. Its count includes its share of the bonds, so a formally empty shell has one too.", "Energies are from the Fermi level, and states are counted down to −12 eV, or −17 for La 5d and Si 3p. A shell may have gaps between its marks, so its centre is a mean and needn't be a level. Weight in a distant band can pull a mark far out, and the centre too.", "Densities of states are of both spins, and are converged to about 5%, except beside narrow peaks and in dips. Those at the Fermi level are averaged over about 0.1 eV, so beside a steep edge they take in its tail.", "The rest of the states lies in shells that aren't named, such as most elements' outer s, or in no orbital, as between the atoms. Most metals' empty p shells aren't projected on, so their neighbours' counts and shares take in part of that weight.", "The d shell of La is wide enough to take in part of the neighbours' states, so its weight in the filled states and at the Fermi level can be too high.", "The f shell of La is empty in the free atom, so its count is mixed in from other states, and its weight in the filled states and at the Fermi level depends much on the projection."], "structure": {"origin_choice": 2, "cell": {"a": 4.283, "b": 4.269, "c": 17.327}, "sites": [["La", "2a", 0.25, 0.25, 0.147], ["La", "2b", 0.25, 0.75, 0.3546], ["Pd", "2a", 0.25, 0.25, 0.5022], ["Pd", "2a", 0.25, 0.25, 0.7856], ["Pd", "2b", 0.25, 0.75, 0.0027], ["Si", "2a", 0.25, 0.25, 0.9272], ["Si", "2b", 0.25, 0.75, 0.5728], ["Si", "2b", 0.25, 0.75, 0.7121]], "relaxed_in": "r²SCAN", "starting_structure": "a calculated one from the Open Quantum Materials Database"}, "values": {"filled_shells": {"La 5d": {"electrons_per_atom": 2.1, "centre_eV": -2.52, "lower_mark_eV": -7.2, "upper_mark_eV": -0.3}, "La 4f": {"electrons_per_atom": 0.2, "centre_eV": -2.0, "lower_mark_eV": -5.1, "upper_mark_eV": -0.2}, "Pd 4d": {"electrons_per_atom": 9.2, "centre_eV": -3.73, "lower_mark_eV": -5.2, "upper_mark_eV": -2.1}, "Si 3p": {"electrons_per_atom": 2.9, "centre_eV": -2.99, "lower_mark_eV": -5.8, "upper_mark_eV": -0.6}}, "states_at_the_fermi_level_per_eV_per_atom": 0.57, "mean_states_per_eV_per_atom_in_ranges_from_the_fermi_level": {"−1.5 to 0 eV": 0.6, "−0.3 to 0 eV": 0.5, "0 to 0.3 eV": 0.55, "0 to 1.5 eV": 0.45}, "shares_at_the_fermi_level_percent": {"Si 3p": 34, "La 5d": 32, "Pd 4d": 20, "La 4f": 4, "the rest": 10}, "states_at_the_fermi_level_per_eV_per_atom_of_its_element": {"La 5d": 0.73, "La 4f": 0.091, "Pd 4d": 0.31, "Si 3p": 0.51}}, "ground_state": {"method": "r²SCAN", "program": "our DFT code", "energy_above_hull_meV_per_atom": 0, "magnetic_order": "none"}, "notes_on_the_results": {"notes": ["Within 1.5 eV of the Fermi level the density of states, per eV and atom and averaged over about 0.1 eV, is highest (0.80) at −0.90 eV. It stays above half of that from −1.43 to +0.78 eV. Within 1.5 eV of the Fermi level it is lowest (0.27) at +1.35 eV."]}, "run_times": {"this_property": ["Our DFT code, r²SCAN single point with density of states (16 atoms, 192 k-points, 900-point k-mesh for the density of states): 47 s on 16 vCPUs (AMD EPYC)."]}}